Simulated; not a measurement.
{"formula": "BaNiRh2", "space_group": "R-3m", "property": "optical response and colour of a metal", "method": {"name": "r²SCAN", "program": "dft", "known_error": "In our tests on 21 metals, its reflectance near 633 nm missed the measured one by 4 percentage points in the median, but by 19 to 28 in copper, TiN and AuAl₂, and in an earlier test by 38 in VN."}, "notes": ["The spectrum is that of independent particles, without local fields or spin–orbit coupling. The free electrons' damping isn't calculated, but taken as 0.1 eV. The transitions between bands are smeared by 0.1 eV, and their lifetimes, which would smooth peaks and dips, are left out.", "These are the figures of the magnetic order that is given, and can change much with that order. The plasma energy and colour can be far off if the moments are false.", "The lowest plasmon is taken as the first energy at which ε₁ rises through zero with an ε₂ under 2, or under 5 if that zero is sharp. The strongest peak of energy loss can lie far higher.", "The remaining notes are on the crystal's structure and ground state.", "r²SCAN can give a metal moments that are too large, or that the real one lacks, and can choose the wrong order."], "caution": "The crystal's structure or ground state is in some doubt; see the notes after the results.", "values": {"unscreened_plasma_energy_of_free_electrons_eV": 2.84, "least_unscreened_plasma_energy_over_polarisations_eV": 0.43, "polarisation_of_plasmon_and_onset": "across c", "lowest_plasmon_eV": 6.94, "interband_onset_eV": null, "reflectance_percent": {"450 nm": 57, "550 nm": 61, "633 nm": 64, "650 nm": 64}, "permittivity_at_633_nm": {"ε1": -6.9, "ε2": 14}, "interband_ε2": {"0.5 eV": 57, "0.75 eV": 58, "1 eV": 47, "1.25 eV": 35, "1.5 eV": 25, "2 eV": 13, "3 eV": 9.5, "5 eV": 5.3}, "plasmonic_quality_−ε1/ε2_at_633_nm": 0.5, "colour_CIELAB": {"L*": 82, "a*": 0, "b*": 4, "C*": 4}, "sunlight_absorbed_by_an_opaque_piece_percent": 39, "daylight_through_a_10_nm_film_percent": 25, "width_of_hyperbolic_range_eV": 0.4, "absorption_of_a_small_sphere_in_water_um2_per_um3": {"400 to 700 nm": 16, "700 to 1350 nm": 2.8}, "mean_interband_ε2_from_800_to_2500_nm": 46}, "structure": {"cell": {"a": 4.328, "c": 16.57}, "sites": [["Ba", "3a", 0, 0, 0], ["Ni", "3b", 0, 0, 0.5], ["Rh", "6c", 0, 0, 0.1808]], "relaxed_in": "r²SCAN", "starting_structure": "a calculated one from the Alexandria database"}, "ground_state": {"method": "r²SCAN", "program": "dft", "energy_above_hull_meV_per_atom": null, "magnetic_order": "antiferromagnetic", "kind_of_order_is_decided_in_this_method": false}, "notes_on_the_results": {"notes": ["A reflectance is a flat surface's at normal incidence, and the colour is that of its mirror reflection in daylight. They and ε are means over polarisations. The film is free-standing, and the sunlight is AM1.5G. The sphere is far smaller than the wavelength, and a value for a range is a mean over photon energy.", "The crystal is so anisotropic that the film is calculated from the whole tensor of ε, and not from its mean. The film's value is the daylight that passes through flat grains which are much wider than the wavelength, averaged over all their orientations, for unpolarised light that falls face on. A single crystal 10 nm thick would pass 22 to 29%, depending on its orientation. A film whose grains are far smaller than its thickness would pass 27%, by Bruggeman's effective medium. We haven't tested either model of the grains against a measured film, and grains of a size between them can give a value outside both.", "The free electrons' plasma energy is 2.84 eV (3.5 across c and 0.4 along c). The plasmon is given for light polarised across c, where the crystal conducts best. That polarisation's ε₁ first rises through zero at 0.46 eV, but with an ε₂ of 90 that is too damped to count as a plasmon. The lowest zero that is sharp, or has little loss, is the plasmon at 6.94 eV. By axis, the lowest plasmons are: 6.94 eV (a zero at 0.46 eV is too damped) across c and none under 8 eV (a zero at 4.56 eV is too damped) along c.", "For light polarised across c, the ε₂ of the transitions between bands is already over 1 at 0.3 eV, the lowest energy that is looked at, so no onset is given. A clear window, in which it stays under 1 just above the plasmon, is looked for only where the plasmon lies under 5 eV.", "At 633 nm, by axis, ε is −18 + 16i across c and 15 + 9.0i along c. Depending on the polarisation, it reflects 76% across c and 40% along c, a contrast of 36 points.", "The absorption of a small sphere of it in water has no strong, clear peak between 0.5 and 5 eV, but rises to 125 μm² per μm³ by 5 eV. The sphere's plasmon needs ε₁ near −3.5 and a small ε₂.", "From 1.83 eV to 2.23 eV the crystal is hyperbolic: ε₁ is negative for one polarisation and positive for another, and in both larger in size than ε₂. The loss matters least at 1.96 eV, where ε is −18 + 16i across c and 15 + 9.0i along c. Its lower end is set by the negative ε₁, and just beyond it ε is −21 + 21i across c. Its upper end is set by the negative ε₁, and just beyond it ε is −12 + 12i across c.", "The remaining notes are on the crystal's structure and ground state.", "The magnetic order is undecided, since the lowest states are too close to rank with confidence."]}, "run_times": {"this_property": ["r²SCAN single point with independent-particle optics (8 atoms, 1,352 k-points, 155 bands, k·p interpolation between the k-points, spin-polarised): 3.3 min on 16 vCPUs (Intel Xeon)."]}}